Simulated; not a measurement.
{"material": "Fm-3m HoTe(100) on P-3m1 Ni₂In₃(01-11)", "family": "joints between two conductors", "design": {"substrate": "Ni2In3", "film": "HoTe", "fit": 1}, "method": "One abrupt interface between two stoichiometric slabs in vacuum, at 0 K, with the film strained to the substrate. Indices are on the axes of each space group's standard setting. Each crystal was relaxed beforehand in r²SCAN+rVV10 in VASP. The learned potential PET-MAD ranked its faces and endings, and with D3 chose the arrangement, and but for magnetic metals and some other magnets set the film's thinning and inner displacements and each slab's far face, which DFT holds as they are. r²SCAN+rVV10 in our DFT code (PAW, 480 eV, dipole correction) relaxed up to 6 Å on each side of the interface, and the same atoms of each slab alone, for up to three pairs of endings. The values are those of the pair with the highest work of separation less the cost of its two cuts, which is the potential's less what the bare slabs gain in DFT.", "check_against_measurements": {"summary": "The works were compared with published values for 30 pairs. The 6 pairs of solid elements, whose values rest on estimated surface energies, were 0.27 J/m² off (root mean square), but the 24 of a metal on a carbide, nitride or boride, mostly measured as liquid drops and then raised by 28% (the median by which the solid metals' calculated surface energies exceed their liquids' measured surface tensions), were 1.3 J/m² too high on average, and their differences hardly beat predicting none (1.15 against 1.26 J/m²). The work functions of 41 faces, nearly all of elements, were 0.31 eV off, and 0.11 eV too low on average. Works between other compounds, and the distance, are unchecked. About a fifth of the library was added after this comparison: most of its magnets, ordered alloys and semimetals, every crystal of over 24 atoms, and those with Pr, Nd or a noble gas.", "properties": {"work of separation": {"bar": "missed, with an error in a change of 1.18 J/m², against a bar of 0.45 and 1.44 for predicting no change", "least_change_taken_as_resolved": "1.45 J/m²"}, "contact potential": {"bar": "missed, with an error in a change of 0.41 eV, against a bar of 0.30 and 0.82 for predicting no change", "least_change_taken_as_resolved": "0.45 eV"}}}, "known_limit": "Where our DFT code holds a lanthanide's 4f shell in the core, it uses pslibrary's PAW files with an added f projector. That projector was set by agreement with VASP, so a repeat in VASP isn't wholly independent.", "warnings": ["The 4f electrons of Ho are held in the core, as for a trivalent atom, by pslibrary's PAW files with an added f projector that was set by agreement with VASP.", "Nothing tests how far the two crystals would react in time, or whether this interface could be grown. Other faces, endings or oxygen contents can give very different values."], "caution": "Some of these results are doubtful; see the notes after them.", "substrate": {"formula": "Ni2In3", "space_group": "P-3m1", "lattice_lengths_A": [4.377, 4.377, 5.264], "face": "(01-11)", "cells_in_the_ending": 1, "outer_planes_before_relaxing": "In, Ni at 0.4 Å, In at 1.0 Å, Ni at 1.6 Å", "on_the_relaxed_bare_face": "each element's outermost atom lies at a depth of 0.0 Å for In and 0.4 Å for Ni", "bare_work_function_eV": 4.31}, "film": {"formula": "HoTe", "space_group": "Fm-3m", "lattice_lengths_A": [6.089, 6.089, 6.089], "face": "(100)", "cells_in_the_ending": 1, "outer_planes_before_relaxing": "HoTe, HoTe at 3.0 Å", "on_the_relaxed_bare_face": "each element's outermost atom lies at a depth of 0.0 Å for Te and 0.7 Å for Ho", "note": "The lattice lengths are the unstrained crystal's, and the bare levels the strained film's.", "bare_work_function_eV": 3.28}, "fit": "3 cells of HoTe(100) on 2 of Ni₂In₃(01-11), with [011] along [2-1-10], in 56.8 Å² and 64 atoms; the film is strained by +1.7% and +0.4% in the plane and +0.0% along its normal", "values": {"work_of_separation_J_per_m2": 1.26, "shortest_distance_across_A": 2.79, "contact_potential_eV": -1.03}, "standard_errors": {}, "definitions": {"work_of_separation_J_per_m2": "The energy to part the interface into two relaxed slabs, with the film still strained.", "shortest_distance_across_A": "The shortest distance between an atom of the substrate and one of the film.", "contact_potential_eV": "The film's work function less the substrate's, on the bare faces that join."}, "search": ["the learned potential PET-MAD, with D3's dispersion, relaxed 32 placings, and has a work of separation of 1.11 J/m² for this one", "Ni₂In₃ ends, before relaxing and in one cell of its face, in In, Ni at 0.4 Å, In at 1.0 Å, Ni at 1.6 Å", "HoTe ends, before relaxing and in one cell of its face, in HoTe, HoTe at 3.0 Å", "the potential has no spin, and was given Y in place of Ho"], "other_endings": [], "bonding": "shortest distance across 2.79 Å (Ho–Ni, the film's atom first); contacts within 1.17 times their covalent radii and 0.7 Å of both atoms' shortest: Ho–Ni 8.8 per nm² at 2.79–3.60 Å, Ho–In 12.3 per nm² at 3.01–3.33 Å", "structure": {"cell_A": [[4.377, 0.0, 0.0], [0.0, 12.974, 0.0], [0.0, 0.0, 38.4]], "symbols": "In Ni In Ni In In Ni In Ni In In Ni In Ni In In Ni In Ni In In Ni In Ni In In Ni In Ni In In Ni In Ni In In Ni In Ni In Ho Te Ho Te Ho Te Ho Te Ho Te Ho Te Ho Te Ho Te Ho Te Ho Te Ho Te Ho Te", "substrate_atoms": 40, "positions_from_the_learned_potential_A": [[0.0, 2.96, 7.47], [2.19, 1.47, 7.95], [0.0, 0.02, 8.1], [0.0, 5.31, 8.9], [2.19, 3.69, 9.29], [2.19, 0.9, 10.46], [2.19, 5.79, 10.82], [0.0, 4.42, 11.38], [2.19, 3.08, 12.0], [0.0, 1.44, 12.34], [2.19, 5.2, 13.5], [0.0, 3.57, 13.85], [2.19, 2.19, 14.43], [0.0, 0.82, 15.04], [0.0, 5.73, 15.43], [0.01, 2.97, 16.5], [2.2, 1.32, 16.85], [0.01, 0.18, 17.74], [0.01, 5.15, 18.11], [2.2, 3.59, 18.32], [2.19, 9.45, 7.47], [0.0, 7.95, 7.95], [2.19, 6.51, 8.1], [2.19, 11.8, 8.9], [0.0, 10.18, 9.29], [4.38, 7.39, 10.46], [0.0, 12.28, 10.82], [2.19, 10.9, 11.38], [0.0, 9.56, 12.0], [2.19, 7.93, 12.34], [0.0, 11.67, 13.5], [2.19, 10.03, 13.86], [0.0, 8.68, 14.48], [2.19, 7.33, 15.02], [2.19, 12.18, 15.41], [2.19, 9.43, 16.54], [0.01, 7.81, 17.05], [2.2, 6.52, 17.63], [2.2, 11.73, 18.01], [0.0, 10.14, 18.3], [2.22, 5.42, 30.31], [0.03, 7.58, 30.93], [0.03, 7.58, 27.82], [2.22, 5.42, 27.37], [2.22, 5.41, 24.42], [0.03, 7.57, 24.57], [0.01, 7.33, 19.98], [2.21, 5.53, 21.46], [2.22, 1.09, 30.31], [0.03, 3.25, 30.93], [0.03, 3.25, 27.82], [2.22, 1.09, 27.37], [2.22, 1.07, 24.32], [0.03, 3.24, 24.45], [0.02, 3.43, 20.53], [2.21, 1.12, 21.3], [2.22, 9.74, 30.31], [0.03, 11.9, 30.93], [0.03, 11.9, 27.82], [2.22, 9.74, 27.37], [2.22, 9.71, 24.28], [0.03, 11.88, 24.32], [0.02, 11.84, 20.81], [2.21, 9.54, 21.28]], "relaxed_positions_A": [[0.0, 2.96, 7.47], [2.19, 1.47, 7.95], [0.0, 0.02, 8.1], [0.0, 5.31, 8.9], [2.19, 3.69, 9.29], [2.19, 0.9, 10.46], [2.19, 5.79, 10.82], [0.0, 4.42, 11.38], [2.19, 3.08, 12.0], [0.0, 1.44, 12.34], [2.19, 5.2, 13.5], [0.0, 3.57, 13.85], [2.19, 2.19, 14.44], [0.0, 0.83, 15.06], [0.01, 5.76, 15.43], [0.01, 2.99, 16.51], [2.2, 1.36, 16.88], [0.01, 0.24, 17.81], [0.01, 5.2, 18.08], [2.2, 3.64, 18.35], [2.19, 9.45, 7.47], [0.0, 7.95, 7.95], [2.19, 6.51, 8.1], [2.19, 11.8, 8.9], [0.0, 10.18, 9.29], [4.38, 7.39, 10.46], [0.0, 12.28, 10.82], [2.19, 10.9, 11.38], [0.0, 9.56, 12.0], [2.19, 7.93, 12.34], [0.0, 11.68, 13.5], [2.19, 10.04, 13.86], [0.0, 8.7, 14.49], [2.19, 7.36, 15.02], [2.19, 12.21, 15.43], [2.2, 9.46, 16.57], [0.01, 7.84, 17.08], [2.2, 6.55, 17.62], [2.2, 11.8, 17.99], [0.01, 10.17, 18.32], [2.21, 5.38, 30.19], [0.02, 7.55, 30.82], [0.02, 7.54, 27.7], [2.21, 5.38, 27.25], [2.22, 5.4, 24.32], [0.03, 7.55, 24.51], [0.01, 7.29, 19.93], [2.2, 5.5, 21.41], [2.21, 1.06, 30.19], [0.02, 3.22, 30.82], [0.02, 3.22, 27.7], [2.21, 1.06, 27.25], [2.22, 1.05, 24.22], [0.03, 3.22, 24.37], [0.01, 3.4, 20.55], [2.21, 1.1, 21.24], [2.21, 9.71, 30.19], [0.02, 11.87, 30.82], [0.02, 11.87, 27.7], [2.21, 9.71, 27.25], [2.22, 9.69, 24.18], [0.03, 11.86, 24.28], [0.02, 11.83, 20.83], [2.21, 9.55, 21.21]], "largest_force_eV_per_A": 0.019}, "notes_on_the_results": {"warnings": ["The joined cell has rearranged, moving an atom of Ho in HoTe by 1.3 Å, and another search could end elsewhere."]}, "run_times": ["structure search with the learned potential PET-MAD and D3 (64 atoms): 101 s on 16 vCPUs (Intel Xeon).", "r²SCAN+rVV10 relaxation of a slab in our DFT code, 3 runs (24 to 64 atoms): 67 to 189 s each on 16 vCPUs (Intel Xeon).", "r²SCAN+rVV10 single point of a slab in our DFT code, 3 runs (24 to 64 atoms): 53 to 317 s each on 16 vCPUs (Intel Xeon)."]}